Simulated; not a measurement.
{"formula": "SrYZn2", "space_group": "P4/mmm", "property": "optical response and colour of a metal", "method": {"name": "r²SCAN", "program": "dft", "known_error": "In our tests on 21 metals, its reflectance near 633 nm missed the measured one by 4 percentage points in the median, but by 19 to 28 in copper, TiN and AuAl₂, and in an earlier test by 38 in VN."}, "notes": ["The spectrum is that of independent particles, without local fields or spin–orbit coupling. The free electrons' damping isn't calculated, but taken as 0.1 eV. The transitions between bands are smeared by 0.1 eV, and their lifetimes, which would smooth peaks and dips, are left out.", "A reflectance is a flat surface's at normal incidence, and the colour is that of its mirror reflection in daylight. They and ε are means over polarisations. The film is free-standing and has that mean ε, and the sunlight is AM1.5G. The sphere is far smaller than the wavelength, and a value for a range is a mean over photon energy. The dip is the lowest clear local minimum from 390 to 750 nm, and its place is only rough.", "The lowest plasmon is taken as the first energy at which ε₁ rises through zero with an ε₂ under 2, or under 5 if that zero is sharp. The strongest peak of energy loss can lie far higher. Over 8 eV ε₁ often grazes zero, so the plasmon can be many eV wide, and another zero could have counted. Its energy hasn't been tested against measurement."], "values": {"unscreened_plasma_energy_of_free_electrons_eV": 4.08, "least_unscreened_plasma_energy_over_polarisations_eV": 3.83, "polarisation_of_plasmon_and_onset": "along c", "lowest_plasmon_eV": 11.53, "interband_onset_eV": null, "reflectance_percent": {"450 nm": 55, "550 nm": 47, "633 nm": 49, "650 nm": 49}, "permittivity_at_633_nm": {"ε1": -0.93, "ε2": 14}, "dip_in_reflectance": {"wavelength_nm": 560, "reflectance_percent": 47}, "interband_ε2": {"0.5 eV": 43, "0.75 eV": 46, "1 eV": 22, "1.25 eV": 14, "1.5 eV": 13, "2 eV": 13, "3 eV": 11, "5 eV": 3.6}, "plasmonic_quality_−ε1/ε2_at_633_nm": 0.07, "colour_CIELAB": {"L*": 75, "a*": 3, "b*": -6, "C*": 7}, "sunlight_absorbed_by_an_opaque_piece_percent": 42, "daylight_through_a_10_nm_film_percent": 31, "width_of_hyperbolic_range_eV": 0.0, "absorption_of_a_small_sphere_in_water_um2_per_um3": {"400 to 700 nm": 19, "700 to 1350 nm": 8.4}, "mean_interband_ε2_from_800_to_2500_nm": 27}, "structure": {"cell": {"a": 5.268, "c": 3.646}, "sites": [["Sr", "1a", 0, 0, 0], ["Y", "1c", 0.5, 0.5, 0], ["Zn", "2e", 0, 0.5, 0.5]], "relaxed_in": "r²SCAN", "starting_structure": "a calculated one from the Alexandria database"}, "ground_state": {"method": "r²SCAN", "program": "dft", "energy_above_hull_meV_per_atom": 113, "magnetic_order": "none"}, "notes_on_the_results": {"notes": ["The free electrons' plasma energy is 4.08 eV (3.8 across c and 4.6 along c). The plasmon is given for light polarised along c, where the crystal conducts best. That polarisation's ε₁ first rises through zero at 1.90 eV, but with an ε₂ of 13 that is too damped to count as a plasmon. The lowest zero that is sharp, or has little loss, is the plasmon at 11.53 eV.", "For light polarised along c, the ε₂ of the transitions between bands is already over 1 at 0.3 eV, the lowest energy that is looked at, so no onset is given. A clear window, in which it stays under 1 just above the plasmon, is looked for only where the plasmon lies under 5 eV.", "At 633 nm, by axis, ε is −1.6 + 14i across c and 0.40 + 13i along c. Depending on the polarisation, it reflects 50% across c and 46% along c, a contrast of 5 points by the unrounded values.", "The absorption of a small sphere of it in water has no strong, clear peak between 0.5 and 5 eV, but rises to 149 μm² per μm³ by 5 eV. The sphere's plasmon needs ε₁ near −3.5 and a small ε₂.", "From 1.90 eV to 2.47 eV, ε₁ is negative for one polarisation and positive for another. But to count as hyperbolic it has to be larger in size than ε₂ in both, and no such range is 0.05 eV wide. Within that stretch it comes nearest at 2.08 eV, where ε is −0.99 + 14i across c and 0.98 + 13i along c."]}, "run_times": {"this_property": ["r²SCAN single point with independent-particle optics (4 atoms, 588 k-points, 294-point k-mesh for the optics, 63 bands, k·p interpolation between the k-points): 50 s on 4 vCPUs (Intel Xeon)."]}}